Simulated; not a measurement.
{"formula": "Mg2Ge", "space_group": "Fm-3m", "property": "relaxed structure and ground state", "method": {"name": "r²SCAN", "program": "VASP 6.6.1", "in_general": "The crystal is relaxed with density functional theory in VASP, a plane-wave PAW code, using r²SCAN, a meta-GGA functional, with spin. DFT starts from a learned potential's guess (PET-MAD or PET-OMat) where that lies near the starting structure, and from the starting structure too where the guess goes far. A few collinear magnetic orders are tried wherever a moment survives, and the relaxation keeps the starting symmetry unless such an order lowers it. All this is at 0 K, for perfectly ordered crystals, without zero-point energy, spin–orbit coupling, a Hubbard U or long-range dispersion forces. VASP gives the energies, forces and stresses, and our own optimiser moves the atoms and the cell, with the stress corrected for the finite cutoff."}, "values": {"volume_Å3_per_atom": 21.38, "density_g_per_cm3": 3.14, "formation_energy_eV_per_atom": -0.356, "cohesive_energy_eV_per_atom": 2.79, "band_gap_eV": 0.44, "least_direct_gap_eV": 1.71, "magnetic_order": "none"}, "structure": {"cell": {"a": 6.354}, "sites": [["Mg", "8c", 0.25, 0.25, 0.25], ["Ge", "4a", 0, 0, 0]], "relaxed_in": "r²SCAN", "starting_structure": "a measured one from the Crystallography Open Database", "before_relaxation": {"space_group": "Fm-3m", "cell": {"a": 6.378}, "sites": [["Mg", "8c", 0.25, 0.25, 0.25], ["Ge", "4a", 0, 0, 0]]}}, "measured": ["Measured at an unlisted temperature: a = 6.378 Å (Wyckoff, Crystal Structures, volume 1, 1963; COD 9009014). That cell is probably in the old kX units, and so may be 0.2% too short. The relaxed volume is 1.1% smaller."], "notes_on_the_results": {"notes": ["Relaxed Mg₂Ge: space group Fm-3m, 3 atoms in the primitive cell, 21.38 Å³ per atom, 3.14 g/cm³", "Neighbours: Mg has 4 Ge at 2.75 Å and 6 Mg at 3.18 Å. Ge has 8 Mg at 2.75 Å [cube].", "Formation energy: −0.356 eV per atom, from hcp Mg (space group P6_3/mmc) and Ge (space group Fd-3m).", "Cohesive energy: 2.79 eV per atom, from free atoms. The elements' own are Mg 1.71, Ge 3.87. These all leave out spin–orbit coupling, which usually lowers a free atom's energy more than a bound one's, and so would probably lower the crystal's cohesive energy by up to about 0.04 eV per atom.", "Magnetism: no moments survive from a start with parallel spins.", "Band gap (r²SCAN): 0.44 eV, indirect, from Γ to X. The least direct gap is 1.71 eV, at Γ."]}, "run_times": {"this_calculation": ["The learned potential PET-MAD, first guess at the structure, which DFT may not use (3 atoms): 15 s on 4 vCPUs (AMD EPYC).", "VASP, r²SCAN single point, 2 runs (3 atoms): 19 s (4×4×4 k-mesh, spin-polarised, light settings) and 19 s (7×7×7 k-mesh) on 4 vCPUs (AMD EPYC).", "The learned potential PET-OMat, finite-difference Hessian to precondition DFT's relaxation (3 atoms): 11 s on 4 vCPUs (AMD EPYC).", "VASP, r²SCAN relaxation (3 atoms, 5×5×5 k-mesh, 3 steps): 37 s on 4 vCPUs (AMD EPYC).", "VASP, r²SCAN single point with band energies (3 atoms, 7×7×7 k-mesh, bands at 96 k-points): 53 s on 4 vCPUs (AMD EPYC).", "Together these used 10 vCPU-minutes."]}}